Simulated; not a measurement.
{"formula": "NiIr2F9", "space_group": "P321", "property": "magnetic moments under pressure", "method": {"name": "r²SCAN+U (U = 2.4 eV on Ni), from cells of slightly less and more volume with the shape and atoms relaxed, at 0 K", "program": "dft", "known_error": "In our tests of r²SCAN on three strongly magnetic metals, the net moment's fall with pressure was within 12% of the measured one in two of them, but three times too small in YFe₂, and in 29 crystals whose d ln m/d ln V was 1 or more, another meta-GGA found no magnetic order in half, and typically differed by a factor of two in the rest."}, "notes": ["The values leave out spin–orbit coupling.", "The remaining notes are on the crystal's structure and ground state.", "r²SCAN+U can choose the wrong magnetic order, or give one to a crystal that really has none."], "caution": "The crystal's structure or ground state is in some doubt; see the notes after the results.", "structure": {"cell": {"a": 4.969, "c": 7.185}, "sites": [["Ni", "1a", 0, 0, 0], ["Ir", "2d", "1/3", "2/3", 0.3376], ["F", "3f", 0.6522, 0, 0.5], ["F", "6g", 0.0382, 0.3358, 0.1769]], "relaxed_in": "r²SCAN+U (U = 2.4 eV on Ni)", "starting_structure": "a calculated one, made by putting other elements into a structure from the Materials Project or the Crystallography Open Database and relaxing it with the learned potential PET-OMat"}, "values": {"log_moment_slope_with_log_volume": 0.01, "hydrostatic_bulk_modulus_GPa": 34.0}, "ground_state": {"method": "r²SCAN+U", "program": "dft", "energy_above_hull_meV_per_atom": 56, "magnetic_order": "ferrimagnetic"}, "notes_on_the_results": {"notes": ["With 2% less and more volume (steps of 0.02 in ln V), and the shape and atoms relaxed, in the same magnetic order, the pressure changes by +0.74 and −0.62 GPa, which is a bulk modulus of 34.0 GPa. Each 1% of volume changes a by 0.56% and c by −0.13%.", "The integral of the spin density's size, which is 0.24 μB per atom, changes by −0.02% when squeezed and by +0.01% when stretched, so d ln m/d ln V is 0.01. The net moment doesn't change.", "The remaining notes are on the crystal's structure and ground state.", "The ground state's Fermi level lies about 0.2 eV below a gap of about 1.9 eV, with 1 hole between them for every 12 atoms.", "The crystal comes out as a metal with its U, which suits insulators: a U favours moments, and an order of charges or orbitals that would open a gap can be missed.", "Spin–orbit coupling takes the ground state's density of states at the Fermi level from 0.28 to 0.44 per eV per atom."]}, "run_times": {"this_property": ["r²SCAN+U relaxation in a fixed cell, 5 runs (12 atoms, 700 k-points, spin-polarised): from 26 s (2 steps) to 57 s (5 steps) on 16 vCPUs (AMD EPYC), summing to 4.0 min."]}}